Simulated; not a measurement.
{"formula": "K2PtC2", "space_group": "P-3m1", "property": "refractive index and optical absorption", "method": {"name": "r²SCAN by independent particles, moved to HSE06's gap, without excitons, local fields, phonons or spin–orbit coupling", "program": "dft", "known_error": "In our tests on 54 crystals with direct gaps over 1.2 eV, it missed the refractive index measured below the gap by 3% on average, while Abbe numbers were about a quarter too high, and absorption near the edge was often only half the measured."}, "notes": ["If p, d or f levels of Pt form a band edge, spin–orbit coupling mixes them, which can shrink the spread between polarisations.", "The onsets share the error of HSE06's gap. In our tests on nine compounds of Pd, Pt or Ir without moments, none an oxide, fluoride or chloride, HSE06 missed the measured gap by 0.3 eV on average, either way.", "The remaining notes are on the crystal's structure and ground state.", "In an intermetallic compound, boride, carbide or silicide of a transition metal, the gap in r²SCAN can be too wide as well as too narrow.", "With spin–orbit coupling a gap in r²SCAN is usually too narrow, so it needn't be nearer the real one than the gap without."], "caution": "Some of these results are doubtful; see the notes after them.", "values": {"refractive_index_at_long_wavelengths": 2.45, "electronic_permittivity": 6.52, "refractive_index_at_589_nm": 2.73, "refractive_index_at_589_nm_by_polarisation": {"across c": 2.05, "along c": 4.11}, "birefringence_at_long_wavelengths": 1.554, "birefringence_at_589_nm": 2.062, "abbe_number": null, "onset_of_direct_absorption_at_1_per_μm_eV": 1.66, "onset_above_band_gap_eV": 0.04, "onset_of_direct_absorption_at_10_per_μm_eV": 1.81, "direct_absorption_at_589_nm_per_μm": 23, "efficiency_of_an_ideal_solar_cell_0.5_μm_thick_by_direct_absorption_percent": 28.7}, "structure": {"cell": {"a": 5.131, "c": 5.202}, "sites": [["K", "2d", "1/3", "2/3", 0.2783], ["Pt", "1a", 0, 0, 0], ["C", "2c", 0, 0, 0.3783]], "relaxed_in": "r²SCAN", "starting_structure": "a calculated one from the Materials Project"}, "ground_state": {"method": "r²SCAN", "program": "dft", "energy_above_hull_meV_per_atom": 0, "magnetic_order": "none"}, "notes_on_the_results": {"notes": ["Every transition is moved up by 0.54 eV, which makes the least direct gap 1.66 eV, as in HSE06. The band gap in HSE06 is 1.62 eV, and without phonons nothing is absorbed between the two.", "The transition across r²SCAN's least direct gap, at L, is allowed: its Kane energy 2|p|²/m is 3.1 eV, as a mean over polarisations (0.04 across c and 9.2 along c). That is summed over the 2 transitions within about 0.03 eV of the lowest.", "Some polarisation reaches 1 per μm at 1.66 eV, and at 2.65 eV all of them do, a spread of 1.00 eV. By axis, it is first reached at 2.65 eV across c and 1.66 eV along c.", "Up to 9 eV, the mean ε₂, smoothed, has peaks of 8.9 at 2.0 eV, 9.3 at 2.9 eV, 4.8 at 4.5 eV and 2.8 at 6.7 eV.", "Light of 589 nm lies above the direct gap, so the index there is the real part of a complex one, which we haven't tested and which can change fast with the wavelength. The mean index doesn't rise from 656 nm to 486, where it is 3.17 and 2.50, so it has no Abbe number.", "The mean indices, the absorption, its onsets and the efficiency are from n and k averaged over the three principal polarisations, whose permittivities are the eigenvalues of the complex tensor. The electronic permittivity is the mean of those eigenvalues in the static limit, and so needn't be the mean index squared. At 589 nm the three polarisations have indices of 2.05, 2.05 and 4.11, and coefficients 4πk/λ of 0.65, 0.65 and 68 per μm. Where the polarisations differ much, a real film or powder can be far from their mean, depending on its grains' size and orientation.", "Sunlight (AM1.5G) offers 24.8 mA/cm² above the band gap of 1.62 eV, of which a film 500 nm thick on a mirror, with no reflection at its front, absorbs 23.6. With only the radiative loss of a perfect absorber with that gap, a film's efficiency would be 28.7%.", "Spin–orbit coupling, which is left out, narrows the least direct gap by 0.31 eV, and may move the onsets by as much. A solar cell's efficiency could be far from this one."]}, "run_times": {"this_property": ["HSE06 single point with band energies (5 atoms, 135 k-points, bands at 5 k-points): 38 s on 16 vCPUs (AMD EPYC).", "r²SCAN single point with independent-particle optics, 2 runs (5 atoms, 144 k-points): 7 s (1 k-point for the optics, 14 empty bands) and 1.8 min (28 empty bands) on 4 vCPUs (Intel Xeon).", "Together these used 18 vCPU-minutes."]}}